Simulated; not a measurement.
{"formula": "MnCo4Ga5", "space_group": "P4/mmm", "property": "Raman spectrum", "method": {"name": "harmonic modes at Γ, from force constants by displacements in r²SCAN", "program": "The DFT code, with our own scripts for the modes and their symmetries", "known_error": "In our tests on 8 metals, half of 23 measured Raman lines were met within 2.1%, but three were 13 to 15% off."}, "notes": ["The lines' areas aren't calculated.", "Scattering by magnons is left out.", "The k-points can move a metal's low modes far: in our tests a denser mesh raised one by half in one metal, and made a large imaginary one real in another.", "The remaining notes are on the crystal's structure and ground state.", "r²SCAN puts the magnetic metals Cr, Fe and Co too low in energy beside many of their compounds, so one that has been made can seem unstable, most of all where that element is among its competing phases.", "r²SCAN can give a metal moments that are too large, or that the real one lacks, and can choose the wrong order."], "caution": "Some of these results are doubtful; see the notes after them.", "values": {"lines_allowed_by_symmetry": 8, "strongest_line_cm-1": null, "strongest_line_percent_of_area": null, "strongest_line_efficiency_1e-9_per_cm_per_sr": null, "total_efficiency_1e-9_per_cm_per_sr": null, "lines": [{"frequency_cm-1": 74, "symmetry": "Eg", "kinetic_energy_and_motion": "Ga 56%, Co 44%"}, {"frequency_cm-1": 109, "symmetry": "A1g", "kinetic_energy_and_motion": "Ga 55%, Co 45%"}, {"frequency_cm-1": 138, "symmetry": "Eg", "kinetic_energy_and_motion": "Ga 56%, Co 44%"}, {"frequency_cm-1": 194, "symmetry": "Eg", "kinetic_energy_and_motion": "Co 57%, Ga 43%"}, {"frequency_cm-1": 208, "symmetry": "A1g", "kinetic_energy_and_motion": "Ga 65%, Co 35%"}, {"frequency_cm-1": 229, "symmetry": "Eg", "kinetic_energy_and_motion": "Co 56%, Ga 44%"}, {"frequency_cm-1": 241, "symmetry": "A1g", "kinetic_energy_and_motion": "Co 68%, Ga 32%"}, {"frequency_cm-1": 259, "symmetry": "A1g", "kinetic_energy_and_motion": "Co 52%, Ga 48%"}], "optical_modes_by_where_symmetry_allows_them": {"Raman": "4A1g + 4Eg", "infrared": "5A2u + 5Eu"}}, "structure": {"cell": {"a": 2.888, "c": 14.476}, "sites": [["Mn", "1a", 0, 0, 0], ["Co", "2g", 0, 0, 0.2092], ["Co", "2g", 0, 0, 0.4034], ["Ga", "1d", 0.5, 0.5, 0.5], ["Ga", "2h", 0.5, 0.5, 0.1142], ["Ga", "2h", 0.5, 0.5, 0.3069]], "relaxed_in": "r²SCAN", "starting_structure": "a calculated one from the Alexandria database"}, "ground_state": {"method": "r²SCAN", "program": "dft", "energy_above_hull_meV_per_atom": 33, "magnetic_order": "antiferromagnetic"}, "notes_on_the_results": {"notes": ["In r²SCAN the crystal has no gap, so any laser would be in resonance.", "A separate calculation of its harmonic spectrum, by frozen waves, found no imaginary mode at its own wavevectors."]}, "run_times": {"this_property": ["r²SCAN finite-difference Γ-point phonons with their ground state (20 atoms, 392 k-points, spin-polarised): 80 min on 16 vCPUs (Intel Xeon)."]}}